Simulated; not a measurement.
{"formula": "Ba7SiO4(BO3)3Br", "space_group": "P6_3mc", "property": "relaxed structure and formation energy", "method": {"name": "r²SCAN", "program": "dft", "known_error": "On oxides and halides in our tests, it missed measured formation enthalpies by 0.07 eV per atom and volumes by 1% on average. Its competing phases and elements may have used any of our builds. Put on one zero, their energies agreed within 0.13 meV per atom in nine of ten, but about one magnetic run in fifty ended in another state."}, "notes": ["A learned potential took the relaxation's first steps, and DFT finished it. No distortion of lower symmetry was looked for, except any that an order of spins or orbitals brings, so the crystal may be unstable against one.", "The hull is built from a list of measured and predicted phases of these elements, in the same method. Most of those were relaxed by a learned potential and then loosely by DFT, which in a few left the potential's cell as it was.", "A label such as Ba1 counts that element's sites, in the structure's order.", "Our list of phases has no other structure of this formula, so none was compared.", "The gap in r²SCAN is typically 20 to 30% too narrow, by our tests."], "structure": {"cell": {"a": 11.351, "c": 7.354}, "sites": [["Ba", "2b", "1/3", "2/3", 0], ["Ba", "6c", 0.1486, 0.8514, 0.3024], ["Ba", "6c", 0.4739, 0.5261, 0.6449], ["Si", "2b", "1/3", "2/3", 0.4097], ["B", "6c", 0.1853, 0.8147, 0.8497], ["O", "2b", "1/3", "2/3", 0.6313], ["O", "6c", 0.1653, 0.8347, 0.6716], ["O", "6c", 0.4102, 0.5898, 0.3261], ["O", "12d", 0.0934, 0.396, 0.9424], ["Br", "2a", 0, 0, 0.0201]], "relaxed_in": "r²SCAN", "before_relaxation": {"source": "a measured one from the Crystallography Open Database", "space_group": "P6_3mc", "cell": {"a": 11.279, "c": 7.324}, "sites": [["Ba", "2b", "1/3", "2/3", 0], ["Ba", "6c", 0.1449, 0.8551, 0.2955], ["Ba", "6c", 0.4743, 0.5257, 0.6405], ["Si", "2b", "1/3", "2/3", 0.4087], ["B", "6c", 0.183, 0.817, 0.8495], ["O", "2b", "1/3", "2/3", 0.6305], ["O", "6c", 0.1595, 0.8405, 0.6755], ["O", "6c", 0.4085, 0.5915, 0.3255], ["O", "12d", 0.093, 0.3972, 0.9385], ["Br", "2a", 0, 0, 0.0193]]}}, "values": {"formation_energy_eV_per_atom": -3.074, "energy_above_hull_meV_per_atom": 4, "cohesive_energy_eV_per_atom": 6.1, "band_gap_eV": 4.99, "gap_is_direct": true, "least_direct_gap_eV": 4.99, "density_g_per_cm3": 5.3, "volume_Å3_per_atom": 16.41, "magnetic_order": "none", "dimensions_of_bonding": 3, "is_polar": true, "nearest_neighbours_Å": {"B–O": 1.37, "Si–O": 1.63, "Ba–O": 2.64, "Ba–Br": 3.33}, "neighbours": {"Ba1": "10 O (1 at 2.71, 3 at 2.83 and 6 at 2.94 Å)", "Ba2": "9 O at 2.74 to 3.24 Å and 2 Br at 3.33 and 3.58 Å", "Ba3": "9 O at 2.64 to 3.08 Å", "Si": "4 O at 1.63 Å [SiO₄ tetrahedron]", "B": "3 O (1 at 1.37 and 2 at 1.39 Å)", "O1": "1 Si at 1.63 Å and 4 Ba (1 at 2.71 and 3 at 2.77 Å)", "O2": "1 B at 1.37 Å and 5 Ba (1 at 2.74, 2 at 3.08 and 2 at 3.24 Å)", "O3": "1 Si at 1.63 Å and 5 Ba at 2.64 to 3.17 Å", "O4": "1 B at 1.39 Å and 5 Ba at 2.68 to 3.06 Å", "Br": "6 Ba (3 at 3.33 and 3 at 3.58 Å)"}, "shortest_distances_of_other_pairs_Å": {"Ba–Si": 3.01, "Ba–B": 3.11, "Ba–Ba": 3.8}, "lowest_mixture_of_other_formulas": [{"formula": "Ba5(BO3)3Br", "space_group": "C222_1", "share_of_atoms": 0.72, "formation_energy_eV_per_atom": -3.005, "structure_is_from": "the Materials Project"}, {"formula": "Ba2SiO4", "space_group": "Pnma", "share_of_atoms": 0.28, "formation_energy_eV_per_atom": -3.263, "structure_is_from": "the Materials Project"}], "energy_above_that_mixture_meV_per_atom": 4}, "measured": ["Measured at an unlisted temperature: a = 11.279 Å and c = 7.324 Å (Lin et al., Journal of Materials Chemistry C, 2014; COD 7233715). The relaxed volume is 1.7% larger. In the measured cell, the relaxed fractional coordinates put every atom within 0.13 Å of its measured place.", "Measured: volume 16.14 Å³/atom (296 K, diffraction)."], "notes_on_the_results": {"notes": ["Through its 10 O, Ba1 shares faces with 9 Ba and 1 Si, edges with 3 B, and corners with 9 Ba and 1 Si. Through its 9 O and 2 Br, Ba2 shares faces with 11 Ba, edges with 1 Si and 3 B, and corners with 10 Ba and 1 B. Through its 9 O, Ba3 shares faces with 8 Ba, edges with 2 Ba, 1 Si and 2 B, and corners with 5 Ba, 1 Si and 2 B. Through its 4 O, Si shares a face with 1 Ba, edges with 6 Ba, and corners with 4 Ba. Through its 3 O, B shares edges with 6 Ba, and corners with 3 Ba.", "The formation energy is relative to bcc Ba, diamond Si, α-rhombohedral B, O₂ molecules and solid Br₂.", "The relaxed crystal is itself among the listed phases, and the Materials Project or the COD lists a sample in its space group.", "No moments survive from a start with parallel spins.", "The band gap is direct, at Γ."]}, "run_times": {"relaxation_and_ground_state": ["The learned potential PET-MAD, first guess at the structure, which DFT may not use (50 atoms): 16 s on 4 vCPUs (AMD EPYC).", "r²SCAN single point (50 atoms, 12 k-points, spin-polarised): 35 s on 4 vCPUs (AMD EPYC).", "r²SCAN single point (50 atoms, 80 k-points): 24 s on 16 vCPUs (AMD EPYC).", "r²SCAN relaxation (50 atoms, 12 k-points, 5 steps): 15 s on 16 vCPUs (AMD EPYC).", "r²SCAN single point with band energies (50 atoms, 12 k-points, bands at 24 k-points): 21 s on 16 vCPUs (AMD EPYC).", "r²SCAN single point with band energies (50 atoms, 12 k-points, bands at 3 k-points): 30 s on 4 vCPUs (AMD EPYC).", "Together these used 21 vCPU-minutes."]}}